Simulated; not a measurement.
{"formula": "Hf", "space_group": "P6_3/mmc", "property": "a first look at the mean thermal expansion and, from orthorhombic up, each axis's", "method": {"name": "quasi-harmonic phonons in a learned potential, starting from the crystal as relaxed in r²SCAN", "program": "the learned potential PET-OMat", "settings": {"potential": "PET-OMat"}, "run_in": "PET-OMat", "by_quantity": ["bulk modulus: PET-OMat, Reuss's bound at 300 K, on a structure that the potential relaxed and DFT didn't", "Grüneisen parameter: PET-OMat, quasi-harmonic to first order, on a structure that the potential relaxed and DFT didn't, at 300 K", "heat capacity: PET-OMat, quasi-harmonic to first order, at constant pressure, on a structure that the potential relaxed and DFT didn't, at 300 K", "linear thermal expansion: PET-OMat, quasi-harmonic to first order, on a structure that the potential relaxed and DFT didn't, at 300 K; a mean over directions", "mean linear thermal expansion: PET-OMat, quasi-harmonic to first order, on a structure that the potential relaxed and DFT didn't; a mean over directions"], "in_general": "The potential, not DFT, relaxes the crystal, whose phonons are calculated with it pulled and pushed. Grüneisen's relation gives the expansion, at the volume of 0 K. A potential's phonons can change erratically with strain. Which axis expands most is often wrong. The potential gives the forces and stresses. Our own scripts relax the crystal and take its compliance and force constants by finite differences, phonopy interpolates those, and the scripts sum over the modes.", "caveats": ["This first-order formula was chosen here over the full quasi-harmonic one because it matched measured expansions better, and this crystal may have been among those compared."]}, "structure": {"cell": {"a": 3.198, "c": 5.047}, "sites": [["Hf", "2c", "1/3", "2/3", 0.25]], "relaxed_in": "r²SCAN", "starting_structure": "a measured one from the Crystallography Open Database"}, "values": {"mean_linear_thermal_expansion_at_300_K_by_a_learned_potential_in_10⁻⁶/K": 8.5, "mean_linear_thermal_expansion_from_300_to_1000_K_by_a_learned_potential_in_10⁻⁶/K": 8.6, "mean_Grüneisen_parameter_at_300_K_by_a_learned_potential": 1.48, "thermal_pressure_coefficient_at_300_K_by_a_learned_potential_in_MPa/K": 2.67, "Reuss_bulk_modulus_at_300_K_by_a_learned_potential_in_GPa": "103.1 (and 105.5 at 0 K without vibrations)", "heat_capacity_at_constant_pressure_at_300_K_by_a_learned_potential_in_J/(K·mol_of_atoms)": 24.7, "thermal_expansion_along_a_at_300_K_by_a_learned_potential_in_10⁻⁶/K": 7.5, "thermal_expansion_along_b_at_300_K_by_a_learned_potential_in_10⁻⁶/K": 7.5, "thermal_expansion_along_c_at_300_K_by_a_learned_potential_in_10⁻⁶/K": 10.4}, "notes_on_the_results": {"notes": ["Thermal expansion, quasi-harmonic to first order, in the learned potential PET-OMat, which learned PBE. The potential itself relaxed the crystal, to 22.41 Å³ per atom, and every value here is for that structure, which DFT didn't relax. The phonons are on a dense mesh, with the crystal pulled and pushed a little. The axes are those of its cell in P6_3/mmc, with a = 3.20 and c = 5.06 Å. The values along them are very unsure: the length of our pulls alone can part two equivalent directions by 10 × 10⁻⁶/K, as it did when hcp Zr was treated as orthorhombic. It leaves out electrons, spins, defects, melting and other changes of phase, and any anharmonicity beyond the modes' shift with strain.", "At 300 K the mean linear coefficient is 8.5 × 10⁻⁶/K: 7.5 across c and 10.4 along c. The mean coefficient is 7.2 at 100 K, 8.3 at 200 K, 8.6 at 400 K, 8.6 at 500 K, 8.6 at 700 K, 8.7 at 1000 K and 8.7 at 1300 K, and averages 8.6 from 300 to 1000 K. The modes and the stiffness are kept as at 0 K, so a real crystal's coefficient usually rises further when hot.", "At 300 K the coefficient is the mean Grüneisen parameter, 1.48, times the heat capacity, 1.81 J/(K cm³), over three times the bulk modulus, 104.9 GPa by Reuss's bound, all at the volume that zero-point motion gives at 0 K. The first two multiply to the thermal pressure coefficient, by which the pressure rises at fixed volume: 2.67 MPa/K.", "The lowest third of the modes, at 69 cm⁻¹ on average, have a Grüneisen parameter of 1.10, and add 2.1 × 10⁻⁶/K to the mean coefficient. For the middle third (101 cm⁻¹) those are 1.49 and 2.8, and for the highest (123 cm⁻¹) 1.85 and 3.5.", "If the cell were held, the thermal pressure would grow by 2.49 across c and 3.17 along c, in MPa/K. The compliances that turn that into strain, at the volume of 0 K, are S₁₁ + S₁₂ = 5.06, S₁₃ = −1.59 and S₃₃ = 5.76 per TPa.", "Zero-point motion changes the static crystal's volume by +0.19%, and warming to 300 K by a further +0.61%. That takes the bulk modulus from the static crystal's 105.5 GPa to 103.1. The heat capacity at 300 K is 24.5 J/(K·mol of atoms) at constant volume, and 24.7 at constant pressure."], "on_the_method": {"caveats": ["The phonons are on a dense mesh, with the crystal pulled and pushed a little. The axes are those of its cell in P6_3/mmc, with a = 3.20 and c = 5.06 Å. The values along them are very unsure: the length of our pulls alone can part two equivalent directions by 10 × 10⁻⁶/K, as it did when hcp Zr was treated as orthorhombic. It leaves out electrons, spins, defects, melting and other changes of phase, and any anharmonicity beyond the modes' shift with strain."]}}, "run_times": {"this_calculation": ["The learned potential PET-OMat, relaxation (2 atoms): 9 s on 4 vCPUs (AMD EPYC).", "The learned potential PET-OMat, relaxation, and quasi-harmonic phonons in supercells (2-atom unit cell): 24 s on 4 vCPUs (AMD EPYC).", "Together these used 2.2 vCPU-minutes."]}}